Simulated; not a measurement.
{"formula": "ZnS", "space_group": "R3m", "property": "point defect", "of": {"defect": "F on S's site", "site": ["S", "3a", 0, 0, 0.5834]}, "method": {"name": "r²SCAN supercell at one k-point, searched from several starting structures in PBEsol, corrected for its size, and set against HSE06's band edges", "program": "VASP 6.6.1, with our DFT code for the band edges and the permittivity, and pydefect 0.10.1 for the correction", "known_error": "Twenty donors' levels were 0.15 eV from measured ones on average, but the seven deeper than 0.1 eV were 0.4 off and the worst 1.4; formation energies were 0.5 eV off for Schottky and Frenkel pairs, nearly all in halides, and a like calculation of neutral oxygen vacancies was 0.8 eV off."}, "notes": ["The remaining notes are on the crystal's structure and ground state.", "The gap in r²SCAN is typically 20 to 30% too narrow, by our tests."], "caution": "Some of these results are doubtful; see the notes after them.", "structure": {"cell": {"a": 3.807, "c": 46.802}, "sites": [["Zn", "3a", 0, 0, 0], ["Zn", "3a", 0, 0, 0.1334], ["Zn", "3a", 0, 0, 0.2667], ["Zn", "3a", 0, 0, 0.4001], ["Zn", "3a", 0, 0, 0.5335], ["S", "3a", 0, 0, 0.0499], ["S", "3a", 0, 0, 0.1833], ["S", "3a", 0, 0, 0.3166], ["S", "3a", 0, 0, 0.45], ["S", "3a", 0, 0, 0.5834]], "relaxed_in": "r²SCAN", "starting_structure": "a measured one from the Crystallography Open Database"}, "values": {"host_band_gap_eV": 3.42, "stable_charges": [1, -1], "transition_levels": [{"charges": "+1/-1", "above_valence_band_eV": 2.53, "below_conduction_band_eV": 0.89}], "formation_energy_with_fermi_level_at_valence_band_top_eV": {"+1": -0.68, "-1": 4.38}, "formation_energy_with_fermi_level_in_mid_gap_eV": 1.03, "growth_for_these_energies": {"favours_the_defect": "most", "chemical_potentials_from_elements_at_0_K_eV": {"F": -3.89, "S": -1.96}, "in_equilibrium_with": ["elemental Zn", "solid ZnF₂ from the Materials Project"]}}, "ground_state": {"method": "r²SCAN", "program": "our DFT code", "energy_above_hull_meV_per_atom": 0, "magnetic_order": "none"}, "notes_on_the_results": {"notes": ["Charges from +1 to −1 were calculated, in a supercell of 70 atoms whose images lie 10.1 Å apart. There, at one k-point, VASP relaxed twelve defect structures with PBEsol, and then, with r²SCAN, the best at each charge that the defect held. A relaxation stops, often at its first step in the second functional, once it is predicted to gain under 4 meV more in the first or 8 meV in the second, and that gain is counted. One that runs out of steps may have up to 50 meV left. The size correction (after Kumagai and Oba) uses a static permittivity of 8.3 to 8.7 by axis. Of three sites it is on the one that is lowest at a charge of +1, by 0.01 and 0.03 eV in PBEsol. Its other charges were started only there, and on another site its levels may differ. Of the five sites that S has, only three were calculated.", "Aligned by the mean electrostatic potential, HSE06's valence-band top lies 0.46 eV below r²SCAN's, and its conduction-band bottom 0.19 eV above r²SCAN's, whose gap is 2.77 eV with the supercell's settings. Unless it is said below, a deep level stays put while those edges move, so its depth changes by that edge's shift.", "The level (+1/−1) takes more than one electron at once (negative U), and there the charge 0 lies 0.14 eV higher.", "At a charge of +1, it has 3 Zn at 2.19 to 2.23 Å, where S had 4 Zn at 2.33 Å, and lies 0.5 Å off the site. At a charge of −1, it has 3 Zn at 2.00 to 2.45 Å, where S had 4 Zn at 2.33 Å, and lies 1.1 Å off the site, and one Zn atom has moved 0.8 Å towards the defect's site.", "The following capture's numbers are only for information, and aren't settled, since one of its two states is never stable. At a charge of 0 the defect can capture a hole from the valence-band top, which frees 2.67 eV. The atoms then move, by 7.4 amu^½ Å in mass-weighted distance, and give 1.17 eV to phonons, so the emission peaks at 1.50 eV. Of that relaxation, 0.11 eV is the correction for the cell's size, mostly for the ions' polarisation beyond it. The motion and its forces are only those within the cell. By the forces that set off that motion, the phonons' mean energy is 24 meV, and so the Huang–Rhys factor is 49. That makes the band 0.39 eV wide at half its height in the cold, and 0.60 eV at 300 K. The two states' parabolas cross 0.48 eV up, which is the classical barrier to capture without light. Any error in HSE06's gap passes into these energies. This capture is at the level (+1/0), 2.67 eV above the valence-band top and 0.75 eV below the conduction-band bottom. That isn't among the levels above, since the state at a charge of 0 misses being stable by 0.14 eV where it comes nearest. In that state the electron traps itself. It is shared by two Zn, which close from 4.27 to 3.27 Å and hold 24% and 18% of its orbital.", "With the Fermi level at the valence-band top, the formation energy is 1.99 eV at a charge of 0. By these runs that charge is never stable.", "F₂ is taken as no richer than at 1000 K and 1 bar, and all else is at 0 K. With the Fermi level less than 0.68 eV above the valence-band top its energy is below zero, so it would form until it had pushed the Fermi level back.", "Only the nearest neighbours are listed, so longer bonds may be left out. HSE06 often makes so wide a gap too narrow, by a few tenths of an eV or, in the widest, by over 2 eV, so levels may lie further from one edge or both than is given, and one just inside the true gap may be missed. The edges' error also passes into the formation energies of charged states, and of those with a shallow or localised carrier.", "Another form of this crystal is 2 meV per atom lower, so this one may be unstable to a distortion that this supercell can't hold."]}, "run_times": {"this_property": ["Our DFT code, r²SCAN single point (10 atoms, 64 k-points): 6 s on 4 vCPUs (Intel Xeon).", "Our DFT code, HSE06 single point (10 atoms, 64 k-points): 31 s on 16 vCPUs (Intel Xeon).", "Our DFT code, r²SCAN single point with band energies (10 atoms, 121 k-points, bands at 4 k-points): 17 s on 4 vCPUs (Intel Xeon).", "Our DFT code, r²SCAN DFPT Γ-point phonons, permittivity and Born charges with their ground state (10 atoms, 100 k-points, 240-point k-mesh for the field's response in a reduced basis): 8.2 min on 16 vCPUs (Intel Xeon).", "pydefect, finite-size charge corrections, 14 runs: 2 to 3 s each on 4 vCPUs (AMD EPYC), summing to 31 s.", "Its runs, timed or not, include those on the perfect crystal, and any on an element, but not those behind its hull of competing phases."]}}